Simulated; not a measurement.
{"formula": "CsErZnSe3", "space_group": "Cmcm", "property": "point defect", "of": {"defect": "Zn on Er's site"}, "method": {"name": "r²SCAN+rVV10 supercell at one k-point, searched from several starting structures in PBEsol, corrected for its size, and set against HSE06's band edges", "program": "VASP 6.6.1, with our DFT code for the band edges and the permittivity, and pydefect 0.10.1 for the correction", "known_error": "This sort of defect wasn't checked systematically, but donors' levels deeper than 0.1 eV were 0.4 eV from measured ones on average, and anion vacancies' 0.6 eV, and localised holes were up to 0.8 eV too deep; formation energies were 0.5 eV off for Schottky and Frenkel pairs, nearly all in halides, and a like calculation of neutral oxygen vacancies was 0.8 eV off."}, "notes": ["Charges from +1 to −1 were calculated, in a supercell of 48 atoms whose images lie 10.0 Å apart. There, at one mean-value k-point, away from Γ, VASP relaxed ten defect structures with PBEsol, and then, with r²SCAN+rVV10, the best at each charge that the defect held. A relaxation stops, often at its first step in the second functional, once it is predicted to gain under 4 meV more in the first or 8 meV in the second, and that gain is counted. One that runs out of steps may have up to 50 meV left. The size correction (after Kumagai and Oba) uses a static permittivity of 6.7 to 12.3 by axis.", "This Zn has no valence electron left to give once the defect's charge is −1, so at +1 the further holes are on the host's atoms. Only the nearest neighbours are listed, so longer bonds may be left out. HSE06 often makes so wide a gap too narrow, by a few tenths of an eV or, in the widest, by over 2 eV, so levels may lie further from one edge or both than is given, and one just inside the true gap may be missed. The edges' error also passes into the formation energies of charged states, and of those with a shallow or localised carrier.", "The remaining notes are on the crystal's structure and ground state.", "Er is calculated as trivalent, with its 4f electrons held in the core, so their moment and levels are left out. Its PAW file is pslibrary's, regenerated with an added f projector that was set by agreement with VASP.", "The gap in r²SCAN+rVV10 is usually too narrow, but the 4f levels that are left out, above all Pr's and Tb's, can really lie inside a wide gap, and make the real one narrower still."], "caution": "Some of these results are doubtful; see the notes after them.", "values": {"host_band_gap_eV": 3.05, "stable_charges": [1, 0, -1], "transition_levels": [{"charges": "+1/0", "above_valence_band_eV": null, "below_conduction_band_eV": null}, {"charges": "0/-1", "above_valence_band_eV": 0.84, "below_conduction_band_eV": 2.21, "kind": "hole localised at the defect"}], "formation_energy_with_fermi_level_at_valence_band_top_eV": {"+1": 1.06, "0": 1.16, "-1": 1.99}, "formation_energy_with_fermi_level_in_mid_gap_eV": 0.47, "growth_for_these_energies": {"favours_the_defect": "most", "chemical_potentials_from_elements_at_0_K_eV": {"Zn": -1.59, "Er": -5.73}, "in_equilibrium_with": ["solid ZnSe from the Materials Project", "solid Cs₂Se₅ from the Materials Project", "solid Cs₂Zn₃Se₄ (structure by analogy)"]}, "opposite_growth": {"chemical_potentials_from_elements_at_0_K_eV": {"Zn": 0.0, "Er": -2.81}, "in_equilibrium_with": ["elemental Zn", "solid CsErSe₂ (structure by analogy)", "solid CsEr₃Se₅ from the Materials Project"], "adds_to_formation_energy_eV": 1.33}, "unpaired_electrons_outside_4f_shells": {"+1": 0, "0": 1, "-1": 0}, "capture_of_a_carrier": {"charge_before": 0, "captures": "electron", "zero_phonon_line_eV": 2.21, "relaxation_energy_eV": 0.74, "mean_phonon_energy_meV": 16, "huang_rhys_factor": 45.7, "classical_barrier_to_nonradiative_capture_eV": 0.73, "emission_peak_if_radiative_eV": 1.47, "emission_width_at_300_K_eV": 0.47}}, "structure": {"cell": {"a": 4.092, "b": 15.799, "c": 10.8}, "sites": [["Cs", "4c", 0, 0.2587, 0.25], ["Er", "4a", 0, 0, 0], ["Zn", "4c", 0, 0.5407, 0.25], ["Se", "4c", 0, 0.946, 0.25], ["Se", "8f", 0, 0.3817, 0.5564]], "relaxed_in": "r²SCAN+rVV10", "starting_structure": "a measured one from the Crystallography Open Database"}, "ground_state": {"method": "r²SCAN+rVV10", "program": "our DFT code", "energy_above_hull_meV_per_atom": 0, "magnetic_order_without_4f_moments": "none"}, "notes_on_the_results": {"notes": ["Aligned by the mean electrostatic potential, HSE06's valence-band top lies 0.29 eV below r²SCAN+rVV10's, and its conduction-band bottom 0.19 eV above r²SCAN+rVV10's, whose gap is 2.57 eV with the supercell's settings. The 4f electrons of Er are held in the core, so any band edge, level or trapping that they would bring is left out. Unless it is said below, a deep level stays put while those edges move, so its depth changes by that edge's shift.", "The level (+1/0) isn't settled, since if the localised hole comes out too deep, it comes out too near the valence band. The crossing (+1/−1) doesn't depend on that, and lies 0.47 eV above the valence-band top. At the level (0/−1) the hole is localised on a pair of Se that were 3.84 Å apart. Its energy is taken from the orbital that it empties, in the distorted cell with that orbital filled, since r²SCAN would spread it out, and moves with the valence-band top from r²SCAN to HSE06.", "At a charge of −1, it has 6 Se at 2.59 to 3.11 Å and 4 Zn at 3.27 to 3.55 Å, where Er had 6 Se at 2.84 Å and 4 Zn at 3.45 Å. At a charge of +1, it has 6 Se at 2.42 to 2.90 Å and 2 Zn at 3.14 Å, where Er had 6 Se at 2.84 Å and 4 Zn at 3.45 Å (of which 2 Zn are now 3.84 Å away), and lies 0.7 Å off the site, and 2 Se atoms have moved 0.8 Å towards the defect's site, and two Se have formed a bond of 2.42 Å. At a charge of 0 the defect has the localised hole. It is shared by two Se, which close from 3.84 to 3.31 Å and hold 55% and 29% of its orbital.", "At a charge of 0 the defect can capture an electron from the conduction-band bottom, which frees 2.21 eV. The atoms then move, by 6.9 amu^½ Å in mass-weighted distance, and give 0.74 eV to phonons, so the emission peaks at 1.47 eV. Of that relaxation, 0.16 eV is the correction for the cell's size, mostly for the ions' polarisation beyond it. The motion and its forces are only those within the cell. By the forces that set off that motion, the phonons' mean energy is 16 meV, and so the Huang–Rhys factor is 46. That makes the band 0.26 eV wide at half its height in the cold, and 0.47 eV at 300 K. The two states' parabolas cross 0.73 eV up, which is the classical barrier to capture without light. Any error in HSE06's gap passes into these energies. Stiff modes rule the phonons' mean energy, so the Huang–Rhys factor is a lower bound. In our tests in GaN, this method's emission peaks were 0.15 to 0.9 eV too low.", "These numbers aren't settled, and are only for information. Counted from the valence-band top, the runs put the level (+1/0) at 0.10 eV.", "With the Fermi level less than 1.06 eV below the conduction-band bottom its energy is below zero, so it would form until it had pushed the Fermi level back."]}, "run_times": {"this_property": ["Our DFT code, r²SCAN single point, 2 runs (12 atoms): 16 s (48 k-points) and 25 s (120 k-points) on 4 vCPUs (Intel Xeon).", "Our DFT code, r²SCAN single point with band energies (12 atoms, 48 k-points, bands at 49 k-points): 9 s on 16 vCPUs (AMD EPYC).", "Our DFT code, r²SCAN single point with band energies (12 atoms, 48 k-points, bands at 8 k-points): 17 s on 4 vCPUs (Intel Xeon).", "Our DFT code, HSE06 single point with band energies (12 atoms, 48 k-points, bands at 1 k-point): 5.4 min on 16 vCPUs (Intel Xeon).", "Our DFT code, r²SCAN single point with band energies (12 atoms, 81 k-points, bands at 4 k-points): 59 s on 4 vCPUs (Intel Xeon).", "Our DFT code, r²SCAN DFPT Γ-point phonons, permittivity and Born charges with their ground state (12 atoms, 81 k-points, 768-point k-mesh for the field's response in a reduced basis): 32 min on 16 vCPUs (Intel Xeon).", "pydefect, finite-size charge corrections, 22 runs: 2 to 4 s each on 4 vCPUs (AMD EPYC), summing to 50 s.", "Its runs, timed or not, include those on the perfect crystal, and any on an element, but not those behind its hull of competing phases."]}}